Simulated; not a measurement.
{"formula": "Ti2V2O7", "space_group": "C2/m", "property": "band gap and magnetic moments under pressure", "method": {"name": "r²SCAN+U (U = 1.4 eV on Ti and 1 eV on V), from cells of slightly less and more volume with the shape and atoms relaxed, at 0 K", "program": "dft", "known_error": "In our tests of r²SCAN on nine mostly stiff crystals without moments, the gap's dE/d ln V was on average 1.0 eV from the measured one and its dE/dP 7 meV per GPa, though a soft crystal's error per GPa can be many times that, and those tests say nothing of a magnet's slopes."}, "notes": ["The remaining notes are on the crystal's structure and ground state.", "In our tests on oxides, the gap in r²SCAN with a U missed measured ones by 0.5 eV on average, and was about as often too wide as too narrow.", "r²SCAN+U can choose the wrong magnetic order, or give one to a crystal that really has none."], "caution": "Some of these results are doubtful; see the notes after them.", "structure": {"cell": {"a": 6.231, "b": 8.45, "c": 5.125, "beta": 98.86}, "sites": [["Ti", "4i", 0.2597, 0, 0.3989], ["V", "4g", 0, 0.3115, 0], ["O", "2c", 0, 0, 0.5], ["O", "4i", 0.4307, 0, 0.7421], ["O", "8j", 0.2333, 0.1845, 0.2061]], "relaxed_in": "r²SCAN+U (U = 1.4 eV on Ti and 1 eV on V)", "starting_structure": "a calculated one from the Alexandria database"}, "values": {"gap_slope_with_pressure_meV_per_GPa": 4.8, "gap_slope_with_log_volume_eV": -0.67, "least_direct_gap_slope_with_log_volume_eV": -0.31, "log_moment_slope_with_log_volume": 0.12, "hydrostatic_bulk_modulus_GPa": 138}, "ground_state": {"method": "r²SCAN+U", "program": "dft", "energy_above_hull_meV_per_atom": 89, "band_gap_eV": 1.49, "magnetic_order": "antiferromagnetic"}, "notes_on_the_results": {"notes": ["With 2% less and more volume (steps of 0.02 in ln V), and the shape and atoms relaxed, in the same magnetic order, the pressure changes by +2.81 and −2.71 GPa, which is a bulk modulus of 138 GPa. Each 1% of volume changes a by 0.08%, b by 0.63% and c by 0.32%, and the angles too.", "The r²SCAN+U gap changes by +15 meV when squeezed and by −12 meV when stretched, so dE/d ln V is −0.67 eV and dE/dP is 4.8 meV per GPa.", "The least direct gap changes by +7 meV when squeezed and by −5 meV when stretched, so its dE/d ln V is −0.31 eV and its dE/dP is 2.2 meV per GPa.", "The integral of the spin density's size, which is 0.37 μB per atom, changes by −0.23% when squeezed and by +0.25% when stretched, so d ln m/d ln V is 0.12.", "A small strain leads to a lower energy, so the structure may be unstable, and these results are for it with its symmetry kept.", "A slope of under 1 eV in the volume is within the method's error, so even its sign is unsure."]}, "run_times": {"this_property": ["r²SCAN+U relaxation in a fixed cell, 7 runs (22 atoms, 150 k-points, spin-polarised): from 26 s (2 steps) to 68 s (5 steps) on 16 vCPUs (AMD EPYC), summing to 6.3 min.", "r²SCAN+U single point with band energies, 3 runs (22 atoms, 150 k-points, bands at 49 k-points, spin-polarised): 23 to 34 s each on 16 vCPUs (AMD EPYC), summing to 88 s.", "Together these used 2.1 vCPU-hours."]}}